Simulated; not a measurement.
{"formula": "TiNiCuZn", "space_group": "F-43m", "property": "optical response and colour of a metal", "method": {"name": "r²SCAN", "program": "dft", "known_error": "In our tests on 21 metals, its reflectance near 633 nm missed the measured one by 4 percentage points in the median, but by 19 to 28 in copper, TiN and AuAl₂, and in an earlier test by 38 in VN."}, "notes": ["The spectrum is that of independent particles, without local fields or spin–orbit coupling. The free electrons' damping isn't calculated, but taken as 0.1 eV. The transitions between bands are smeared by 0.1 eV, and their lifetimes, which would smooth peaks and dips, are left out.", "A reflectance is a flat surface's at normal incidence, and the colour is that of its mirror reflection in daylight. They and ε are means over polarisations. The film is free-standing and has that mean ε, and the sunlight is AM1.5G. The sphere is far smaller than the wavelength, and a value for a range is a mean over photon energy. The dip is the lowest clear local minimum from 390 to 750 nm, and its place is only rough.", "r²SCAN puts the filled d bands of Cu too high, so any transitions from them begin too low, in a true metal by some tenths of an eV.", "The lowest plasmon is taken as the first energy at which ε₁ rises through zero with an ε₂ under 2, or under 5 if that zero is sharp. The strongest peak of energy loss can lie far higher. Over 8 eV ε₁ often grazes zero, so the plasmon can be many eV wide, and another zero could have counted. Its energy hasn't been tested against measurement."], "values": {"unscreened_plasma_energy_of_free_electrons_eV": 4.13, "lowest_plasmon_eV": 14.68, "interband_onset_eV": null, "reflectance_percent": {"450 nm": 46, "550 nm": 52, "633 nm": 50, "650 nm": 48}, "permittivity_at_633_nm": {"ε1": 9.3, "ε2": 21}, "dip_in_reflectance": {"wavelength_nm": 420, "reflectance_percent": 42}, "interband_ε2": {"0.5 eV": 51, "0.75 eV": 60, "1 eV": 31, "1.25 eV": 18, "1.5 eV": 13, "2 eV": 23, "3 eV": 14, "5 eV": 6.2}, "colour_CIELAB": {"L*": 78, "a*": -3, "b*": 5, "C*": 6}, "sunlight_absorbed_by_an_opaque_piece_percent": 44, "daylight_through_a_10_nm_film_percent": 21, "absorption_of_a_small_sphere_in_water_um2_per_um3": {"400 to 700 nm": 14, "700 to 1350 nm": 7.1}, "mean_interband_ε2_from_800_to_2500_nm": 35}, "structure": {"cell": {"a": 5.875}, "sites": [["Ti", "4a", 0, 0, 0], ["Ni", "4c", 0.25, 0.25, 0.25], ["Cu", "4d", 0.75, 0.75, 0.75], ["Zn", "4b", 0.5, 0.5, 0.5]], "relaxed_in": "r²SCAN", "starting_structure": "a calculated one from the Open Quantum Materials Database"}, "ground_state": {"method": "r²SCAN", "program": "dft", "energy_above_hull_meV_per_atom": 19, "magnetic_order": "none"}, "notes_on_the_results": {"notes": ["The mean ε₁ first rises through zero at 1.49 eV, but with an ε₂ of 14 that is too damped to count as a plasmon. The lowest zero that is sharp, or has little loss, is the plasmon at 14.68 eV.", "Up to 8 eV, the mean ε₂ of the transitions between bands has local peaks of 24 at 2.1 eV, 22 at 3.6 eV, 8.4 at 5.4 eV and 7.7 at 6.4 eV. It is already over 1 at 0.3 eV, the lowest energy that is looked at, so no onset is given. A clear window, in which it stays under 1 just above the plasmon, is looked for only where the plasmon lies under 5 eV.", "Between 0.5 and 5 eV, a small sphere of it in water absorbs with its most prominent peak at 4.80 eV, where its cross-section for each volume is 80 μm² per μm³ and ε is −2.4 + 6.2i. The sphere's plasmon needs ε₁ near −3.5 and a small ε₂."]}, "run_times": {"this_property": ["r²SCAN single point with independent-particle optics (4 atoms, 11×11×11 k-mesh, 59 bands, k·p interpolation between the k-points): 22 s on 4 vCPUs (AMD EPYC)."]}}